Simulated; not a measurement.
{"formula": "CsPaWO6", "space_group": "Imma", "property": "spin–orbit splittings at the band edges", "method": {"name": "r²SCAN with spin–orbit coupling", "program": "dft", "known_error": "In our tests on 11 semiconductors with no atom heavier than tellurium, r²SCAN's split-off energies were typically 5% under the measured ones (in Carrier and Wei, arXiv:cond-mat/0403409), while its gaps are usually too narrow, and its spin splittings have had only one test against measurement (Sakano et al., arXiv:1205.3005)."}, "notes": ["The bands, and so the gap, were made self-consistent with spin–orbit coupling, with no atom moved.", "The crystal has an inversion, which with time reversal keeps every level twofold, so no band's spins are split.", "Coordinates of k are in the reciprocal axes of the conventional cell.", "The remaining notes are on the crystal's structure and ground state.", "Few compounds of Pa have been made, so a missing competing phase is likelier than usual.", "Where empty 5f levels set the gap, that in r²SCAN can be far narrower than a hybrid functional's, and we haven't tested it against measurement.", "With spin–orbit coupling a gap in r²SCAN is usually too narrow, so it needn't be nearer the real one than the gap without."], "structure": {"cell": {"a": 7.453, "b": 7.91, "c": 10.874}, "sites": [["Cs", "4e", 0, 0.25, 0.6135], ["Pa", "4a", 0, 0, 0], ["W", "4c", 0.25, 0.25, 0.25], ["O", "4e", 0, 0.25, 0.2925], ["O", "4e", 0, 0.25, 0.9236], ["O", "16j", 0.2075, 0.0789, 0.1299]], "relaxed_in": "r²SCAN", "starting_structure": "a calculated one from the Alexandria database"}, "values": {"r²SCAN_gap_without_the_coupling_eV": 2.4, "r²SCAN_gap_with_the_coupling_eV": 2.15, "valence_top_at": "zone-boundary point k = (0, 0, 1)", "conduction_bottom_at": "zone-boundary point k = (0, 0, 1)", "valence_spin_splitting_meV": 0, "valence_spin_splitting_coefficient_α_eV_Å": 0, "conduction_spin_splitting_meV": 0, "conduction_spin_splitting_coefficient_α_eV_Å": 0}, "ground_state": {"method": "r²SCAN", "program": "dft", "energy_above_hull_meV_per_atom": 27, "magnetic_order": "none"}, "notes_on_the_results": {"notes": ["Without the coupling, neither edge is a threefold level that lies clear of the other bands, so no split-off energy is given."]}, "run_times": {"this_property": ["r²SCAN+SOC single point with band energies (18 atoms, 3×3×3 k-mesh, with a search for the band edges over many further k-points): 9 s on 16 vCPUs (AMD EPYC)."]}}